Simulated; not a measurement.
{"formula": "Cs5Pb2S4", "space_group": "C2/m", "property": "plasma frequency and Fermi velocity", "method": {"name": "r²SCAN+rVV10", "program": "The DFT code and BoltzTraP2 26.3.1", "known_error": "In our tests on 28 metals, its plasma frequencies missed the measured ones by 13% in the median and were mostly too high, most of all in the magnets Fe and FeSn, at 1.7 and 2.6 times the measured."}, "notes": ["BoltzTraP2 interpolated the bands from 352 irreducible k-points. The sums over the Fermi surface are at 300 K, without spin–orbit coupling. The plasma frequency is Drude's, unscreened. All electrons are taken to have one mean free path λ, which isn't calculated. Correlations that make electrons heavier are left out."], "caution": "Some of these results are doubtful; see the notes after them.", "structure": {"cell": {"a": 18.253, "b": 5.023, "c": 10.14, "beta": 114.02}, "sites": [["Cs", "2a", 0, 0, 0], ["Cs", "4i", 0.2275, 0, 0.1158], ["Cs", "4i", 0.3737, 0, 0.5918], ["Pb", "4i", 0.0652, 0, 0.6884], ["S", "4i", 0.1987, 0, 0.6529], ["S", "4i", 0.4192, 0, 0.1573]], "relaxed_in": "r²SCAN+rVV10", "starting_structure": "a calculated one from the Alexandria database"}, "values": {"plasma_frequency_eV": 1.44, "rms_fermi_velocity_1e5_m_per_s": 6.88, "resistivity_times_mean_free_path_1e-16_ohm_m2": 163, "lowest_plasma_frequency_eV": 0.08, "highest_plasma_frequency_eV": 2.49, "resistivity_times_mean_free_path_along_best_axis_1e-16_ohm_m2": 54.6, "resistivity_times_mean_free_path_along_worst_axis_1e-16_ohm_m2": null}, "ground_state": {"method": "r²SCAN+rVV10", "program": "dft", "energy_above_hull_meV_per_atom": 77, "magnetic_order": "none"}, "notes_on_the_results": {"notes": ["The plasma frequency is 2.49 eV along b, 0.11 at 25° from the normal to the ab plane and 0.08 at 2° from [10−1], with a root mean square of 1.44. On their own k-mesh, these sums have 0.065 states per eV and atom at the Fermi level.", "The resistivity times λ is 54.6 × 10⁻¹⁶ Ω m² along b, 27000 at 21° from the normal to the ab plane and 51000 at 2° from [10−1], with a harmonic mean of 163. A product of over 999 isn't given as a value, since it is only rough, and the k-mesh's noise can make it far too low.", "A plasma frequency under 0.2 eV may be mostly the k-mesh's noise.", "Its free electrons move almost only along one direction. Such a metal often opens a gap by a Peierls distortion, which needs a larger cell or less symmetry than the relaxation allows.", "The remaining notes are on the crystal's structure and ground state.", "The crystal's relaxation moved far from the starting structure."]}, "run_times": {"this_property": ["r²SCAN+rVV10 single point with band energies, 5 runs (11 atoms, 108 k-points): from 7 s (bands at 58 k-points) to 71 s (bands at 320 k-points) on 16 vCPUs, summing to 2.8 min.", "BoltzTraP2, band interpolation and Boltzmann transport, 3 runs (11 atoms, 1 band): from 2 s (58 irreducible k-points) to 2 s (352 irreducible k-points) on 4 vCPUs (Intel Xeon), summing to 6 s.", "Together these used 45 vCPU-minutes."]}}